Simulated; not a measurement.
{"material": "amorphous SiO₂/largely crystalline HfO₂ with an oxide layer of 75% Eu and 25% Pr", "family": "dipole layers between amorphous silica and largely crystalline hafnia", "design": {"dopant": "Eu", "codopant": "Pr", "share": 25}, "added_cations_1e14_per_cm2": {"Eu": 5.44, "Pr": 1.81}, "method": "Learned potentials made this structure. NEP89 quenched the two films, and PET-MAD relaxed them, and then, with every mass set to 25 u, melted the middle of the stack at 5000 K, held it at 3200 K for 4.5 ps, cooled it to 1400 K in 9 ps and then to 100 K, and relaxed it. r²SCAN in VASP at 420 eV (PAW, Γ point, dipole correction) then relaxed it for up to 12 steps, towards 0.12 eV/Å. Atoms tagged 0 stayed where the potentials put them, and those tagged 2 moved as one body. A threshold shift is the vacuum step of a blank, which is the same stack with a layer of HfO₂, less this stack's. The learned potential is poor for open 4f shells, so it melted Y in place of Eu, and only the DFT relaxation tells the two apart. There Eu is trivalent, with its 4f electrons held in the core, so their levels are left out of the gap. The learned potential is poor for open 4f shells, so it melted La in place of Pr, and only the DFT relaxation tells the two apart. There Pr is trivalent, with its 4f electrons held in the core, so their levels are left out of the gap. Our DFT code has no PAW file of Eu, Gd or Yb with 4f in the core, so VASP calculated these cells. The undoped ones are our DFT code's.", "check_against_measurements": "This method missed its check: for six elements, differences between mean shifts were 0.32 V off, where 0.25 was allowed and predicting no change gives 0.44. That supports a large change's direction, and not its size. The other quantities are unchecked. No measured shift was compared for Eu. No measured shift was compared for Pr.", "limits": "There is no silicon channel, gate metal or fixed charge, and the layer was put at the interface by hand. The potentials have no explicit long-range electrostatics. PET-MAD's energies favour large dipoles more than r²SCAN's do, so it probably exaggerates differences between layers. The slab's free faces can set its gap. The melt's height is fixed by an assumed volume for each oxide, which the added thickness mostly repeats.", "note": "This is one small glass. Its step scatters from glass to glass by 0.6 to 1.2 V, depending on the layer, so only the mean of many is a prediction. A state's shares are of its weight inside VASP's PAW spheres, and another division would give other shares.", "caution": "Some of these results are doubtful; see the notes after them.", "zero_of_the_shifts": "The blank only adds HfO₂ to HfO₂, which should shift nothing, yet its vacuum step lies 0.26 ± 0.05 V from that of the stack with no layer, for an unknown cause. So the zero of these shifts is unsure by about that much, and those from the blank were mostly more negative than the measured ones.", "threshold_shift_of_all_cells_V": {"mean": -0.383, "standard_error": 0.066, "cells": 128, "mean_from_the_stack_with_no_layer": -0.118}, "r2SCAN": {"vacuum_step_hafnia_less_silica_eV": -2.399, "slab_gap_eV": 3.188, "highest_filled_state_shares": {"O": 0.93, "Si": 0.0, "Hf": 0.0, "Eu": 0.07, "Pr": 0.0}, "lowest_empty_state_shares": {"O": 0.17, "Si": 0.0, "Hf": 0.75, "Eu": 0.08, "Pr": 0.0}, "threshold_shift_V": 0.504, "largest_force_left_eV_per_angstrom": 0.078, "dopants": {"Eu": {"effective_coordination_number": 5.53, "oxygen_bond_angstrom": 2.32, "share_of_its_oxygens_on_Si": 0.41, "share_of_its_oxygens_on_Hf": 0.66}, "Pr": {"effective_coordination_number": 6.1, "oxygen_bond_angstrom": 2.463, "share_of_its_oxygens_on_Si": 0.38, "share_of_its_oxygens_on_Hf": 0.77}}, "Si_O_Si_bridges": 40, "oxygens_on_one_Si": 16, "O_O_bonds": 0}, "structure_from_the_learned_potentials": {"cell_angstrom": [10.5, 10.5, 29.0], "elements": "O O O O Si Si O Si Si Si Si O O Si O O O O Si O O O Si O O O Si Si O Si Si Si Si O O O O Si O O O Si O Si O O O O Si O O O O O O Si Si O Si O O O O O Si O O O O Si O O Hf O O O O O O O O O O O O O O Hf O Hf O Hf O O Hf O O O O O Hf Hf O Hf O O O O O Hf O Hf Hf Hf O Hf O Hf O Hf O O O O O O Hf Hf Hf O Hf O O O Hf Hf Hf O O O O Hf Hf O O O Eu O O Eu O Eu Pr O O O O O Pr Eu Eu O Eu O", "tags": "11100110101111110100100100100100010101110111101110000011010011101010010111211112112221122211221212112121222222211222121212121112221211212112111211111111111111111111", "positions_angstrom": [[1.564, 5.581, 10.967], [0.13, 8.357, 11.65], [0.042, 6.973, 13.821], [1.158, 9.436, 7.088], [10.282, 9.322, 7.894], [5.246, 5.05, 13.289], [6.641, 0.796, 11.692], [3.871, 9.848, 6.403], [9.644, 5.539, 13.578], [7.702, 5.45, 6.354], [3.744, 0.235, 9.267], [3.804, 6.927, 10.457], [2.355, 7.396, 12.687], [0.017, 2.473, 17.112], [4.832, 10.071, 10.275], [8.724, 5.385, 12.233], [6.388, 6.367, 6.155], [1.936, 3.124, 10.452], [8.786, 3.986, 8.747], [4.925, 8.612, 6.233], [10.32, 4.328, 9.246], [4.45, 1.598, 8.724], [5.206, 7.167, 6.916], [0.866, 1.416, 18.113], [5.641, 7.363, 8.48], [8.546, 9.056, 5.315], [2.874, 6.314, 11.611], [4.771, 2.083, 7.211], [7.656, 3.997, 5.62], [1.356, 4.486, 9.765], [1.164, 9.407, 5.476], [3.706, 4.853, 7.811], [9.131, 0.048, 5.718], [4.814, 4.979, 9.032], [3.899, 6.18, 6.875], [7.938, 3.828, 10.133], [9.299, 10.493, 7.347], [7.744, 4.186, 11.697], [4.714, 9.888, 12.832], [4.145, 1.789, 11.618], [9.624, 7.906, 7.434], [9.737, 9.554, 10.96], [10.038, 0.506, 11.588], [7.275, 1.557, 12.978], [1.932, 1.79, 12.787], [0.422, 7.996, 5.068], [2.427, 0.614, 10.168], [6.322, 6.571, 10.873], [5.226, 6.427, 9.744], [3.931, 3.467, 6.979], [6.352, 2.299, 7.079], [4.395, 0.877, 6.168], [0.125, 0.099, 5.011], [2.744, 9.601, 5.218], [6.22, 4.277, 12.233], [2.532, 1.848, 11.26], [9.46, 7.758, 5.798], [8.224, 9.039, 11.084], [7.792, 2.586, 6.425], [8.871, 6.288, 5.578], [4.794, 4.22, 14.638], [8.264, 2.81, 12.488], [5.962, 6.446, 13.686], [8.246, 1.367, 5.435], [5.061, 0.433, 11.647], [8.867, 2.793, 7.636], [0.141, 4.251, 13.669], [2.251, 5.004, 8.51], [7.91, 5.144, 7.96], [0.934, 8.164, 12.995], [3.472, 9.816, 7.99], [10.376, 9.478, 9.455], [5.328, 2.283, 15.637], [5.304, 6.147, 19.599], [1.451, 9.458, 23.986], [1.222, 9.536, 13.744], [2.456, 6.238, 20.318], [10.099, 9.026, 16.162], [8.522, 6.106, 20.313], [6.693, 5.959, 23.989], [3.116, 9.415, 20.434], [5.149, 9.012, 18.924], [1.765, 7.707, 22.169], [9.508, 9.462, 23.936], [9.505, 5.967, 23.944], [1.258, 3.61, 17.039], [3.399, 0.428, 18.083], [5.546, 0.71, 23.558], [4.296, 4.217, 21.976], [8.138, 5.963, 22.467], [4.99, 7.378, 16.146], [3.886, 7.597, 19.797], [4.295, 0.71, 21.971], [7.021, 4.212, 22.173], [9.983, 7.068, 16.122], [7.02, 0.711, 22.173], [6.968, 3.987, 19.188], [4.251, 5.97, 23.934], [9.259, 3.217, 17.879], [7.155, 1.848, 16.354], [5.55, 4.211, 23.561], [7.292, 2.12, 18.312], [7.02, 7.712, 22.176], [9.087, 4.258, 19.74], [1.769, 0.71, 22.169], [9.548, 0.711, 21.983], [9.507, 2.461, 23.938], [6.694, 9.462, 23.989], [1.766, 4.214, 22.164], [2.883, 9.459, 22.453], [4.252, 9.462, 23.926], [4.653, 9.192, 16.853], [6.84, 7.189, 15.47], [0.303, 0.709, 23.564], [9.547, 4.214, 21.984], [5.545, 7.711, 23.562], [5.12, 2.802, 17.765], [0.304, 4.21, 23.565], [6.03, 2.06, 13.818], [0.301, 7.708, 23.567], [2.838, 7.601, 18.105], [1.45, 5.956, 23.987], [8.267, 9.448, 20.375], [1.45, 2.463, 23.98], [0.361, 5.023, 19.315], [7.546, 8.557, 14.309], [9.559, 0.338, 19.846], [2.886, 5.961, 22.456], [8.136, 9.461, 22.465], [4.253, 2.462, 23.925], [2.869, 2.413, 17.832], [6.694, 2.461, 23.985], [2.811, 9.359, 15.983], [8.667, 0.529, 18.098], [8.138, 2.461, 22.464], [1.764, 5.716, 18.008], [2.885, 2.463, 22.451], [6.802, 9.018, 16.837], [8.66, 2.314, 20.288], [9.548, 7.708, 21.983], [3.562, 2.412, 19.979], [4.963, 4.158, 19.507], [4.394, 0.452, 19.838], [4.295, 7.71, 21.973], [1.295, 5.982, 16.058], [0.26, 7.267, 18.03], [6.677, 8.268, 12.224], [0.435, 9.44, 19.649], [4.972, 0.299, 15.638], [1.339, 9.445, 17.571], [3.184, 2.282, 15.79], [10.228, 1.741, 13.284], [7.255, 7.834, 18.933], [6.21, 1.019, 19.52], [10.245, 1.795, 15.676], [8.326, 0.708, 13.835], [8.695, 5.81, 14.873], [3.366, 4.479, 18.254], [2.271, 4.29, 14.709], [8.272, 10.347, 15.853], [3.085, 0.061, 14.242], [8.184, 6.819, 17.058], [0.274, 7.271, 20.23], [3.728, 5.247, 12.576]]}, "structure_after_r2SCAN": {"cell_angstrom": [10.5, 10.5, 29.0], "elements": "O O O O Si Si O Si Si Si Si O O Si O O O O Si O O O Si O O O Si Si O Si Si Si Si O O O O Si O O O Si O Si O O O O Si O O O O O O Si Si O Si O O O O O Si O O O O Si O O Hf O O O O O O O O O O O O O O Hf O Hf O Hf O O Hf O O O O O Hf Hf O Hf O O O O O Hf O Hf Hf Hf O Hf O Hf O Hf O O O O O O Hf Hf Hf O Hf O O O Hf Hf Hf O O O O Hf Hf O O O Eu O O Eu O Eu Pr O O O O O Pr Eu Eu O Eu O", "tags": "11100110101111110100100100100100010101110111101110000011010011101010010111211112112221122211221212112121222222211222121212121112221211212112111211111111111111111111", "positions_angstrom": [[1.642, 5.532, 10.984], [0.233, 8.256, 11.621], [0.111, 6.785, 13.747], [1.158, 9.436, 7.088], [10.282, 9.322, 7.894], [5.262, 4.841, 13.315], [6.735, 0.827, 11.498], [3.871, 9.848, 6.403], [9.738, 5.352, 13.472], [7.702, 5.45, 6.354], [3.761, 0.223, 9.254], [3.985, 6.819, 10.59], [2.461, 7.342, 12.703], [0.14, 2.098, 17.072], [4.879, 10.015, 10.188], [8.762, 5.287, 12.165], [6.388, 6.367, 6.155], [1.993, 3.084, 10.445], [8.786, 3.986, 8.747], [4.925, 8.612, 6.233], [10.327, 4.308, 9.287], [4.45, 1.598, 8.724], [5.206, 7.167, 6.916], [1.029, 1.048, 18.029], [5.641, 7.363, 8.48], [8.546, 9.056, 5.315], [2.959, 6.209, 11.661], [4.771, 2.083, 7.211], [7.656, 3.997, 5.62], [1.381, 4.453, 9.771], [1.164, 9.407, 5.476], [3.706, 4.853, 7.811], [9.131, 0.048, 5.718], [4.847, 4.94, 8.999], [3.899, 6.18, 6.875], [7.93, 3.734, 10.105], [9.299, 10.493, 7.347], [7.744, 4.101, 11.66], [4.954, 9.763, 12.726], [4.224, 1.686, 11.6], [9.624, 7.906, 7.434], [9.849, 9.469, 10.946], [10.2, 0.419, 11.544], [7.335, 1.44, 12.869], [2.062, 1.805, 12.821], [0.422, 7.996, 5.068], [2.464, 0.566, 10.2], [6.519, 6.375, 10.771], [5.333, 6.346, 9.72], [3.931, 3.467, 6.979], [6.352, 2.299, 7.079], [4.395, 0.877, 6.168], [0.125, 0.099, 5.011], [2.744, 9.601, 5.218], [6.215, 4.131, 12.204], [2.609, 1.816, 11.261], [9.46, 7.758, 5.798], [8.328, 8.999, 11.109], [7.792, 2.586, 6.425], [8.871, 6.288, 5.578], [4.836, 3.95, 14.63], [8.298, 2.744, 12.484], [5.997, 6.216, 13.726], [8.246, 1.367, 5.435], [5.188, 0.356, 11.543], [8.867, 2.793, 7.636], [0.236, 4.07, 13.526], [2.251, 5.004, 8.51], [7.91, 5.144, 7.96], [0.994, 8.031, 12.989], [3.472, 9.816, 7.99], [10.45, 9.431, 9.444], [5.464, 1.992, 15.591], [5.415, 5.736, 19.515], [1.542, 9.01, 23.92], [1.242, 9.4, 13.776], [2.611, 5.777, 20.313], [10.21, 8.65, 16.095], [8.604, 5.669, 20.255], [6.785, 5.511, 23.922], [3.197, 8.969, 20.368], [5.248, 8.604, 18.908], [1.857, 7.259, 22.103], [9.6, 9.014, 23.87], [9.596, 5.519, 23.877], [1.377, 3.228, 16.951], [3.571, 0.044, 18.002], [5.637, 0.262, 23.491], [4.387, 3.769, 21.91], [8.229, 5.515, 22.4], [5.164, 7.038, 16.26], [3.967, 7.155, 19.719], [4.387, 0.262, 21.905], [7.113, 3.764, 22.107], [10.08, 6.704, 16.043], [7.112, 0.263, 22.106], [7.082, 3.581, 19.144], [4.343, 5.522, 23.868], [9.386, 2.819, 17.855], [7.292, 1.624, 16.289], [5.641, 3.763, 23.494], [7.404, 1.746, 18.25], [7.111, 7.264, 22.109], [9.192, 3.838, 19.696], [1.86, 0.262, 22.103], [9.639, 0.263, 21.916], [9.599, 2.013, 23.871], [6.786, 9.014, 23.922], [1.858, 3.766, 22.097], [2.975, 9.011, 22.386], [4.344, 9.014, 23.86], [4.864, 8.916, 16.83], [6.964, 6.896, 15.462], [0.394, 0.261, 23.498], [9.638, 3.766, 21.918], [5.637, 7.263, 23.495], [5.215, 2.476, 17.7], [0.395, 3.762, 23.498], [6.072, 1.839, 13.75], [0.392, 7.26, 23.501], [2.874, 7.142, 18.082], [1.541, 5.508, 23.921], [8.342, 8.975, 20.301], [1.542, 2.015, 23.914], [0.45, 4.619, 19.228], [7.698, 8.254, 14.289], [9.593, -0.101, 19.788], [2.978, 5.513, 22.389], [8.227, 9.013, 22.399], [4.344, 2.014, 23.859], [2.992, 2.029, 17.766], [6.786, 2.013, 23.918], [3.062, 8.974, 15.89], [8.763, 0.175, 18.042], [8.229, 2.013, 22.397], [1.822, 5.287, 17.87], [2.976, 2.015, 22.384], [6.955, 8.686, 16.809], [8.756, 1.887, 20.238], [9.64, 7.26, 21.916], [3.67, 1.98, 19.903], [5.057, 3.747, 19.417], [4.49, 0.018, 19.785], [4.386, 7.262, 21.907], [1.367, 5.575, 15.935], [0.359, 6.849, 17.91], [6.773, 8.092, 12.195], [0.51, 9.074, 19.565], [5.203, 0.0, 15.601], [1.482, 9.054, 17.464], [3.316, 1.894, 15.726], [10.294, 1.638, 13.265], [7.299, 7.35, 18.885], [6.274, 0.639, 19.416], [10.323, 1.439, 15.641], [8.349, 0.512, 13.685], [8.797, 5.52, 14.793], [3.427, 4.078, 18.221], [2.364, 3.856, 14.584], [8.41, 10.043, 15.715], [3.255, -0.194, 14.18], [8.285, 6.444, 17.008], [0.401, 6.872, 20.141], [3.726, 5.083, 12.649]]}, "notes_on_the_results": {"known_limit": "Where our DFT code holds a lanthanide's 4f shell in the core, it uses pslibrary's PAW files with an added f projector. That projector was set by agreement with VASP, so a repeat in VASP isn't wholly independent. "}, "run_times": ["melt and quench of 2 cells with the learned potential PET-MAD, 64 runs (164 atoms): 2,054 to 5,279 s each on 4 vCPUs (AMD EPYC, Intel Xeon).", "r²SCAN relaxation in VASP, 128 runs (164 atoms): 1,186 to 5,922 s each on 16 vCPUs (AMD EPYC, Intel Xeon).", "HSE06 single point in VASP, 4 runs (164 atoms): 1,214 to 2,394 s each on 16 vCPUs (AMD EPYC)."]}